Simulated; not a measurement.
{"formula": "C12H8CoN4", "space_group": "C2/c", "property": "band gap", "method": {"name": "HSE06, without phonons or spin–orbit coupling", "program": "dft", "known_error": "In our tests on 44 magnetic insulators of 3d metals, HSE06 missed the measured gap, mostly an edge of absorption, by 0.7 eV on average, and was usually too wide."}, "notes": ["HSE06 can open a false gap in a magnetic chalcogenide, pnictide or intermetallic compound of V, Cr, Fe, Co or Ni that is really a metal, or make a real gap far too wide: in one of our tests three times the measured one.", "Excitations within a partly filled d shell can absorb light far below this gap.", "Coordinates of k are in the reciprocal axes of the conventional cell.", "The remaining notes are on the crystal's structure and ground state.", "r²SCAN+rVV10 can choose the wrong magnetic order, or give one to a crystal that really has none."], "caution": "The crystal's structure or ground state is in some doubt; see the notes after the results.", "structure": {"cell": {"a": 24.737, "b": 5.818, "c": 7.145, "beta": 93.62}, "sites": [["Co", "4e", 0, 0.0514, 0.25], ["C", "8f", 0.0942, 0.3078, 0.3955], ["C", "8f", 0.107, 0.1382, 0.6689], ["C", "8f", 0.135, 0.2527, 0.5331], ["C", "8f", 0.1936, 0.2588, 0.5208], ["C", "8f", 0.2197, 0.4346, 0.4283], ["C", "8f", 0.225, 0.074, 0.5921], ["N", "8f", 0.0464, 0.2215, 0.4416], ["N", "8f", 0.0544, 0.1176, 0.6134], ["H", "8f", 0.0977, 0.3894, 0.2608], ["H", "8f", 0.1224, 0.0718, 0.8028], ["H", "8f", 0.1966, 0.4187, 0.8745], ["H", "8f", 0.2058, 0.0679, 0.1606]], "relaxed_in": "r²SCAN+rVV10", "starting_structure": "a measured one, of the deuterated compound, from the Crystallography Open Database"}, "values": {"band_gap_eV": 3.68, "gap_type": "indirect", "valence_top_at": "zone-boundary point k = (0, 0, 0.5)", "conduction_bottom_at": "zone-boundary point k = (1, 0, 0)", "least_direct_gap_eV": 3.74, "least_direct_gap_at": "Γ"}, "ground_state": {"method": "r²SCAN+rVV10", "program": "dft", "energy_above_hull_meV_per_atom": 239, "band_gap_eV": 2.03, "magnetic_order": "antiferromagnetic"}, "notes_on_the_results": {"notes": ["The remaining notes are on the crystal's structure and ground state.", "Its volume ends 12% smaller and its cell's b ends 13% shorter than in the measured structure from which it began, which is beyond the usual error."]}, "run_times": {"this_property": ["HSE06 single point with band energies (50 atoms, 15 k-points, bands at 5 k-points, spin-polarised): 99 s on 16 vCPUs (AMD EPYC)."]}}